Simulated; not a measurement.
{"molecule": "Si(vinyl)Cl2", "what": "The cross section and rate for the ionisation of dichloro(vinyl)silicon by electrons, with its polarisability, in the gas", "formula": "C2H3Cl2Si", "ligands": {"vinyl": "vinyl"}, "about": "Each species is calculated as one molecule in vacuum, in its lowest form found. Molecules are chosen to fill series, and some have never been made.", "series": ["The ions of M(vinyl)Cl2, in the gas", "The ions of SiCl2X, in the gas", "The ions of Si(vinyl)X2, in the gas", "The ions of Si(vinyl)₃₋ₙClₙ, in the gas", "The ions of Si(vinyl)Clₙ, in the gas"], "method": {"structure": "The lowest form found of the neutral, a doublet, from starts that the learned potential OrbMol-v2 proposed. It was relaxed in ωB97X-D3(BJ), in PySCF.", "cross_section": "The binary-encounter-Bethe (BEB) model of Kim and Rudd (Phys. Rev. A 50, 3954), a formula with no fitted constant, on the binding and kinetic energies of Hartree–Fock orbitals from PySCF 2.15.1. Those are in def2-TZVP. The level with the largest share (94%) of the orbital that ωB97X-D3(BJ)'s ion lacks is moved to ωB97M-V's vertical ionisation energy, as is any that lies above that, and the others keep Hartree–Fock's energies, which are often too deep. The rates depend strongly on those levels, so they're rougher than the peak. It's the total over all the ions that a collision gives, but leaves out excitation followed by autoionisation. Orbitals of like energies are listed together. Atoms beyond Ne have that basis uncontracted, and SBKJC core potentials, after Huo and Kim (Chem. Phys. Lett. 319, 576). Ionisation from those cores is left out.", "on_G₀W₀'s_levels": "The same sum, on ωB97X-D3(BJ)'s orbitals in that basis, with their binding energies from PySCF's G₀W₀ (density-fitted, by analytic continuation), and with no level moved. Each estimates a band of the photoelectron spectrum, without spin–orbit coupling, though beyond about 20 eV a real band often breaks up into satellites. Levels that DFT puts deeper than 40 eV only keep DFT's energies, and are marked so. A level's make-up is Löwdin's, in the free atoms' orbitals. Each spin has levels of its own, which only roughly stand for the ion's multiplets.", "dipole_and_polarisability": "ωB97M-V without its VV10 term, in PySCF, with all electrons in x2c-TZVPPall and diffuse functions. The polarisability is the electronic part alone, from the dipole in small static fields."}, "checks_against_measurements": ["On 13 measured peak cross sections of main-group molecules (etchants, CO2 and halides of Si, Ga, Ge and Sn), BEB on Hartree–Fock's levels is off by a mean of 1.54 Å² (20.6%), and it misses the limits that were set beforehand (20% in values, 50% in their differences, and 85% of those with the right sign). Its mean signed error is -9.8%, and its largest is 3.71 Å². Its differences between related molecules are 38% off, and 10 of the 11 that are clearly not zero have the right sign. On those 13, BEB on G₀W₀'s levels is off by 22.7%, and misses the limits too. On 7 more (alcohols, oxides of nitrogen and C2H2), which are too few to judge, the two are off by 12.5% and 20.6%, or 16.1% and 19.5% with a rough value for SiMe4.", "The rates, and the cross sections away from the peak, aren't checked.", "On 240 measured photoelectron bands up to 20 eV, of 50 small closed-shell molecules with no metal (matched in order), G₀W₀ is off by a mean of 0.24 eV (1.6%) and at most 1.0 eV, which passes the limit of 3% that was set beforehand. On 58 measured first bands of closed shells, many with heavy atoms, G₀W₀ is off by a mean of 0.15 eV (1.3%) and at most 0.5 eV, which passes the limit of 3% that was set beforehand. Radicals' aren't checked.", "On 16 measured polarisabilities (of hydrides, halides, three metallocenes and OsO4), ωB97M-V is off by a mean of 0.31 Å³ (3.6%), which passes the limit of 6% that was set beforehand, as do its trends. It had no case like this one, so this counts as unchecked."], "vertical_ionisation_energy_eV": {"ωB97M-V": 8.14, "PBE0-D3(BJ)": 8.3, "r²SCAN-D4": 8.28, "B2GP-PLYP-D3(BJ)": 8.23, "CCSD(T)": 8.28}, "Hartree–Fock_orbitals_[binding_eV,kinetic_eV,electrons]": [[9.3, 21.4, 1, "moved to the ionisation energy"], [11.1, 26.5, 1], [11.3, 26.5, 1], [12.6, 25.1, 3], [12.9, 24.3, 3], [13.5, 20.9, 1], [13.9, 24.5, 2], [14.2, 19.3, 1], [14.7, 23.5, 1], [15.0, 23.6, 1], [16.2, 28.8, 2], [17.4, 27.2, 2], [18.5, 21.4, 1], [19.1, 20.6, 1], [22.1, 31.5, 2], [28.7, 39.5, 2], [29.7, 14.9, 2], [30.5, 13.9, 2], [306.1, 435.9, 4]], "BEB_cross_section_Å²": {"10 eV": 0.259, "12 eV": 0.607, "15 eV": 1.99, "20 eV": 5.16, "30 eV": 9.58, "50 eV": 13.1, "70 eV": 13.7, "100 eV": 13.1, "200 eV": 10.1, "500 eV": 5.79, "1000 eV": 3.47}, "its_peak": {"eV": 70, "Å²": 13.7}, "BEB_rate_coefficient_for_Maxwellian_electrons_m³_per_s": {"kT = 2 eV": {"value": 4.1e-16, "with_the_methods'_highest_and_lowest_ionisation_energies": [3.8e-16, 4.1e-16]}, "kT = 3 eV": {"value": 3e-15, "with_the_methods'_highest_and_lowest_ionisation_energies": [2.9e-15, 3e-15]}, "kT = 5 eV": {"value": 1.9e-14, "with_the_methods'_highest_and_lowest_ionisation_energies": [1.8e-14, 1.9e-14]}, "kT = 10 eV": {"value": 9.7e-14, "with_the_methods'_highest_and_lowest_ionisation_energies": [9.6e-14, 9.7e-14]}}, "on_G₀W₀'s_levels": {"G₀W₀_levels_[binding_eV,kinetic_eV,electrons,make-up]": [[8.6, 21.6, 1, "40% Si 3p, 23% Cl 3p"], [11.0, 28.2, 2, "78% C 2p"], [12.0, 25.0, 4, "85% Cl 3p"], [12.2, 25.0, 2, "77% Cl 3p"], [13.0, 22.5, 2, "65% Cl 3p"], [13.1, 25.1, 1, "45% Cl 3p, 25% C 2p"], [13.3, 19.5, 1, "70% Cl 3p, 20% Si 3p"], [14.1, 24.2, 2, "78% Cl 3p"], [15.0, 29.5, 2, "50% C 2p, 20% Cl 3p"], [16.1, 26.8, 2, "49% C 2p"], [17.3, 21.3, 2, "36% C 2p, 24% Cl 3p"], [19.9, 31.7, 2, "30% C 2s, 28% C 2p"], [24.8, 40.3, 2, "62% C 2s"], [25.2, 15.0, 2, "86% Cl 3s"], [25.9, 13.7, 2, "75% Cl 3s"], [280.2, 435.4, 4, "99% C 1s", "DFT's"]], "BEB_cross_section_Å²": {"10 eV": 0.173, "12 eV": 0.535, "15 eV": 2.39, "20 eV": 5.99, "30 eV": 10.9, "50 eV": 14.6, "70 eV": 15.1, "100 eV": 14.4, "200 eV": 11.0, "500 eV": 6.26, "1000 eV": 3.74}, "its_peak": {"eV": 67, "Å²": 15.1}, "BEB_rate_coefficient_for_Maxwellian_electrons_m³_per_s": {"kT = 2 eV": 4.1e-16, "kT = 3 eV": 3.3e-15, "kT = 5 eV": 2.1e-14, "kT = 10 eV": 1.1e-13}, "agreement": "Its first level, at 8.58 eV, is 5% above ωB97M-V's vertical ionisation energy. Its peak is 11% above that on Hartree–Fock's levels, and its rate at kT = 3 eV is 10% above theirs."}, "in_ωB97M-V": {"dipole_moment_D": 2.04, "mean_polarisability_Å³": 12.3}, "atoms_in_ωB97X-D3(BJ)_Å": "Si 0.000 0.000 0.000; C 0.909 -1.123 2.409; C 0.097 -1.247 1.361; H 0.971 -1.890 3.176; H 1.537 -0.248 2.544; H -0.512 -2.142 1.255; Cl -1.966 0.322 -0.491; Cl 0.850 1.766 0.606", "run_times": ["ωB97X-D3(BJ) relaxations of a neutral species, with its vibrations, and its single points in four functionals and with spin–orbit coupling, and its ions at that structure, its Hartree–Fock orbitals and its dipole in small fields, in PySCF (8 atoms): 638 s on 4 vCPUs (AMD EPYC).", "ωB97X-D3(BJ) single points of a neutral and its cation, with the neutral's Hartree–Fock orbitals and G0W0 levels, in PySCF (8 atoms): 48 s on 4 vCPUs (AMD EPYC)."]}